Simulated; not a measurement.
{"formula": "CaSn(BO3)2", "space_group": "R-3", "property": "Raman spectrum", "method": {"name": "harmonic modes at Γ, from force constants, Born charges and Raman tensors by perturbation theory in r²SCAN, with Placzek's formula for a powder's areas at 532 nm and 300 K, off resonance", "program": "The DFT code, with our own scripts for the modes, their symmetries and their areas", "known_error": "In our tests on 40 insulators, half of 110 measured Raman lines were met within 1.4%, and nine in ten within 7%; the line of largest area was the one that is measured strongest in 8 of 10 crystals (whose spectra we took from memory), and no efficiency was set against a measured one."}, "notes": ["Strongest means of largest area. Widths aren't calculated, and a narrow line may stand taller.", "Only a few kinds of bond are examined in naming a mode's motion, so it may also stretch others.", "The values leave out spin–orbit coupling.", "The remaining notes are on the crystal's structure and ground state.", "The gap in r²SCAN is typically 20 to 30% too narrow, by our tests."], "values": {"lines_allowed_by_symmetry": 8, "strongest_line_cm-1": 445, "strongest_line_percent_of_area": 67, "strongest_line_efficiency_1e-9_per_cm_per_sr": 110, "total_efficiency_1e-9_per_cm_per_sr": 170, "lines": [{"frequency_cm-1": 215, "symmetry": "Eg", "area_percent_of_strongest": 6, "kinetic_energy_and_motion": "O 90%; shifts BO₃ groups"}, {"frequency_cm-1": 276, "symmetry": "Ag", "area_percent_of_strongest": 5, "kinetic_energy_and_motion": "O 90%"}, {"frequency_cm-1": 386, "symmetry": "Eg", "area_percent_of_strongest": 16, "kinetic_energy_and_motion": "O 93%; turns BO₃ groups"}, {"frequency_cm-1": 445, "symmetry": "Ag", "area_percent_of_strongest": 100, "kinetic_energy_and_motion": "O 76%, B 24%"}, {"frequency_cm-1": 646, "symmetry": "Eg", "area_percent_of_strongest": 2, "kinetic_energy_and_motion": "O 93%; bends BO₃ groups"}, {"frequency_cm-1": 747, "symmetry": "Ag", "area_percent_of_strongest": 10, "kinetic_energy_and_motion": "B 66%, O 34%; bends BO₃ groups"}, {"frequency_cm-1": 958, "symmetry": "Ag", "area_percent_of_strongest": 2, "kinetic_energy_and_motion": "O 100%; stretches B–O symmetrically"}, {"frequency_cm-1": 1238, "symmetry": "Eg", "area_percent_of_strongest": 8, "kinetic_energy_and_motion": "B 76%, O 24%; stretches B–O antisymmetrically"}], "optical_modes_by_where_symmetry_allows_them": {"Raman": "4Ag + 4Eg", "infrared": "5Au + 5Eu"}, "mean_electronic_permittivity": 3.09}, "structure": {"cell": {"a": 4.868, "c": 16.104}, "sites": [["Ca", "3a", 0, 0, 0], ["Sn", "3b", 0, 0, 0.5], ["B", "6c", 0, 0, 0.2396], ["O", "18f", 0.0292, 0.7331, 0.2419]], "relaxed_in": "r²SCAN", "starting_structure": "a measured one from the Crystallography Open Database"}, "ground_state": {"method": "r²SCAN", "program": "dft", "energy_above_hull_meV_per_atom": 0, "magnetic_order": "none"}, "notes_on_the_results": {"notes": ["In the vibration at 445 cm⁻¹, with the largest move of an atom taken as 0.1 Å, the first-order changes of length include +0.06 Å for Sn–O (2.06 Å long) and −0.08 Å for Ca–O (2.37 Å long).", "A separate calculation of its harmonic spectrum, by frozen waves, found no imaginary mode at its own wavevectors."]}, "run_times": {"this_property": ["r²SCAN DFPT Γ-point phonons, permittivity and Born charges with their ground state (10 atoms, 98 k-points, further k-points of its own for the field's response): 12 s on 16 vCPUs (AMD EPYC).", "r²SCAN DFPT Raman tensors and χ⁽²⁾ with their ground state (10 atoms, 4×4×4 k-mesh, further k-points of its own for the field's response): 13 s on 16 vCPUs (AMD EPYC).", "Together these used 6.7 vCPU-minutes."]}}